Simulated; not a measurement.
{"formula": "Cu2MnAl", "space_group": "Fm-3m", "property": "relaxed structure and ground state", "method": {"name": "r²SCAN", "program": "dft", "in_general": "The crystal is relaxed with density functional theory in a plane-wave PAW code, using r²SCAN, a meta-GGA functional, with spin. DFT starts from a learned potential's guess (PET-MAD or PET-OMat) where that lies near the starting structure, and from the starting structure too where the guess goes far. A few collinear magnetic orders are tried wherever a moment survives, and the relaxation keeps the starting symmetry unless such an order lowers it. All this is at 0 K, for perfectly ordered crystals, without zero-point energy, spin–orbit coupling, a Hubbard U or long-range dispersion forces.", "caveats": ["In our tests r²SCAN made most magnetic metals' net moments too large, a few by over half. A weak moment can be several times too large, and even a large one may not be real."]}, "notes": ["In our tests r²SCAN made most magnetic metals' net moments too large, a few by over half. A weak moment can be several times too large, and even a large one may not be real."], "structure": {"cell": {"a": 5.907}, "sites": [["Cu", "8c", 0.25, 0.25, 0.25], ["Mn", "4a", 0, 0, 0], ["Al", "4b", 0.5, 0.5, 0.5]], "relaxed_in": "r²SCAN", "starting_structure": "a measured one from the Crystallography Open Database", "before_relaxation": {"space_group": "Fm-3m", "cell": {"a": 5.95}, "sites": [["Cu", "8c", 0.25, 0.25, 0.25], ["Mn", "4a", 0, 0, 0], ["Al", "4b", 0.5, 0.5, 0.5]]}}, "values": {"volume_Å3_per_atom": 12.88, "density_g_per_cm3": 6.74, "formation_energy_eV_per_atom": -0.227, "cohesive_energy_eV_per_atom": 3.88, "band_gap_eV": 0.0, "magnetic_order": "ferromagnetic", "net_spin_moment_μB_per_formula_unit": 3.78, "largest_atomic_spin_moment_μB": 3.73}, "measured": ["Measured at an unlisted temperature: a = 5.950 Å (Wyckoff, The Structure of Crystals, second edition, 1931; COD 5910083). Cells that old were often given in kX units, and so may be 0.2% too short. The relaxed volume is 2.1% smaller."], "notes_on_the_results": {"notes": ["Relaxed Cu₂MnAl: space group Fm-3m, 4 atoms in the primitive cell, 12.88 Å³ per atom, 6.74 g/cm³", "Neighbours: Cu has 4 Mn at 2.56 Å, 4 Al at 2.56 Å and 6 Cu at 2.95 Å. Mn has 8 Cu at 2.56 Å and 6 Al at 2.95 Å. Al has 8 Cu at 2.56 Å and 6 Mn at 2.95 Å.", "Formation energy: −0.227 eV per atom, from fcc Cu (space group Fm-3m), antiferromagnetic δ-Mn (space group Im-3m, lower in r²SCAN than its usual form) and fcc Al (space group Fm-3m).", "Cohesive energy: 3.88 eV per atom, from free atoms. The elements' own are Cu 3.89, Mn 3.23, Al 3.59.", "Magnetism: ferromagnetic, with a net moment of 3.78 μB per formula unit (μ₀M = 0.856 T). The moments within atomic spheres, whose radii are about 0.4 of each atom's shortest bond and so grow with it, are Cu 0.03, Mn 3.73, Al −0.07 μB.", "This is the lowest state found from five collinear starts. On the structure relaxed from parallel spins, rougher runs with fewer k-points give the states these energies in meV per Mn, by the share of Mn–Mn pairs that are opposed: parallel, 0; 1/3 at 4.18 Å and 1/3 at 5.91 Å, +61; 2/3 at 4.18 Å and none at 5.91 Å, +105; half at 4.18 Å and all at 5.91 Å, +173. With each relaxed and with the full k-points, the best other state of short period lies 96 meV per Mn higher. An order that turns over less often, as with two layers up and two down, or unevenly, as with one spin in four, lies closer to parallel spins, at +53 meV per Mn with the full k-points, but isn't counted as the best other state. The list leaves out further states, from +189 up.", "Band gap (r²SCAN): none, so it is a metal. The density of states at the Fermi level, averaged over about 0.1 eV, is 0.30 per eV per atom. Its spin polarisation is 9%, in favour of the minority spin."]}, "run_times": {"this_calculation": ["r²SCAN single point, 8 runs (spin-polarised): from 4 s (4 atoms, 6×6×6 k-mesh) to 14 s (8 atoms, 768 k-points) on 4 vCPUs, summing to 67 s.", "r²SCAN single point (16 atoms, 384 k-points, spin-polarised): 16 s on 16 vCPUs (AMD EPYC).", "r²SCAN relaxation, 2 runs (4 atoms, spin-polarised): 7 s (9×9×9 k-mesh, 5 steps) and 10 s (16×16×16 k-mesh, 4 steps) on 4 vCPUs.", "r²SCAN relaxation, 4 runs (spin-polarised): from 8 s (8 atoms, 768 k-points, 4 steps) to 18 s (8 atoms, 392 k-points, 5 steps) on 16 vCPUs (AMD EPYC), summing to 56 s.", "r²SCAN single point with band energies (4 atoms, 16×16×16 k-mesh, bands at 145 k-points, spin-polarised): 13 s on 4 vCPUs (Intel Xeon Platinum 8488C).", "Together these used 26 vCPU-minutes."]}}